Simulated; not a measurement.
{"formula": "Sn3SeS2", "space_group": "P-3m1", "property": "orbital make-up of the electronic states", "method": {"name": "r²SCAN+rVV10, with Löwdin's projections of the states", "program": "our DFT code", "known_error": "In our tests on 61 crystals, our DFT code and VASP agreed within 0.05 eV on a centre and 1 point on a share nine times in ten, but another choice of orbitals often changes a share by 10 to 60% of itself, and typically moves a centre by 0.1 eV, or by 0.3 for an early metal's d and 0.7 for a metal's p."}, "notes": ["Our DFT code projects the states on free atoms' orbitals, made orthogonal by Löwdin's method, and our own script averages over energy, so counts and shares are approximate.", "A shell's centre is the mean energy of the middle 80% of its filled states, over all its element's atoms, and its marks are the means around their 10% and 90% points. Its count includes its share of the bonds, so a formally empty shell has one too.", "Energies are from the Fermi level, and states are counted down to −17 eV. A shell may have gaps between its marks, so its centre is a mean and needn't be a level. Weight in a distant band can pull a mark far out, and the centre too.", "Densities of states are of both spins, and are converged to about 5%, except beside narrow peaks and in dips. Those at the Fermi level are averaged over about 0.1 eV, so beside a steep edge they take in its tail.", "The rest of the states lies in shells that aren't named, such as most elements' outer s, or in no orbital, as between the atoms.", "These states are calculated without spin–orbit coupling, which would split Se 4p and Sn 5p.", "The remaining notes are on the crystal's structure and ground state.", "The ground state's two gaps alone don't show whether spin–orbit coupling has inverted the bands."], "caution": "The crystal's structure or ground state is in some doubt; see the notes after the results.", "structure": {"cell": {"a": 4.134, "c": 10.132}, "sites": [["Sn", "1a", 0, 0, 0], ["Sn", "2d", "1/3", "2/3", 0.3244], ["Se", "1b", 0, 0, 0.5], ["S", "2d", "1/3", "2/3", 0.8379]], "relaxed_in": "r²SCAN+rVV10", "starting_structure": "a calculated one from the Open Quantum Materials Database"}, "values": {"filled_shells": {"Sn 5s": {"electrons_per_atom": 1.9, "centre_eV": -6.35, "lower_mark_eV": -9.5, "upper_mark_eV": -1.3}, "Sn 5p": {"electrons_per_atom": 1.7, "centre_eV": null, "lower_mark_eV": null, "upper_mark_eV": -1.6}, "Se 4p": {"electrons_per_atom": 4.5, "centre_eV": -3.75, "lower_mark_eV": -7.2, "upper_mark_eV": -1.5}, "S 3p": {"electrons_per_atom": 4.6, "centre_eV": -4.02, "lower_mark_eV": -7.3, "upper_mark_eV": -1.6}}, "states_at_the_fermi_level_per_eV_per_atom": 0.015, "mean_states_per_eV_per_atom_in_ranges_from_the_fermi_level": {"−1.5 to 0 eV": 0.3, "−0.3 to 0 eV": 0.024, "0 to 0.3 eV": 0.031, "0 to 1.5 eV": 0.34}, "shares_at_the_fermi_level_percent": {"Sn 5p": 50, "Sn 5s": 14, "S 3p": 13, "Se 4p": 7, "the rest": 15}, "states_at_the_fermi_level_per_eV_per_atom_of_its_element": {"Sn 5s": 0.004, "Sn 5p": 0.015, "Se 4p": 0.006, "S 3p": 0.006}}, "ground_state": {"method": "r²SCAN+rVV10", "program": "our DFT code", "energy_above_hull_meV_per_atom": 77, "magnetic_order": "none"}, "notes_on_the_results": {"notes": ["Part of Sn 5p lies far down, among the s bands, which pull its lower mark down to −13.8 eV, and can pull its centre too, which comes out at −5.21 eV, so neither is given as a value.", "Within 1.5 eV of the Fermi level the density of states, per eV and atom and averaged over about 0.1 eV, is highest (0.73) at +1.45 eV. Within 1.5 eV of the Fermi level it is lowest (0.005) at +0.05 eV.", "The remaining notes are on the crystal's structure and ground state.", "The ground state's bands, in r²SCAN+rVV10, touch or overlap only slightly, and that functional can close a real gap."]}, "run_times": {"this_property": ["Our DFT code, r²SCAN+rVV10 single point with density of states (6 atoms, 192 k-points, 2,268-point k-mesh for the density of states): 10 s on 16 vCPUs (AMD EPYC)."]}}